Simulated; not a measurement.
{"material": "amorphous Sc₀.₉Nd₀.₁O₁.₅ on GaN", "family": "amorphous insulators on GaN and silicon carbide", "design": {"channel": "GaN", "host": "Sc", "guest": "Nd", "share": 0.1, "nitrogen": 0}, "what": "one cell of amorphous Sc₀.₉Nd₀.₁O₁.₅", "formula": "Nd4Sc38O63", "method": "Quenched from the melt with the learned potential PET-MAD, which also gave the vibrations, and relaxed with its cell in r²SCAN (our DFT code). The gap with vibrations is from one snapshot, so its difference from the gap at rest is noisy. A gap is at Γ. It passes over one filled level for every 20 anions, and up to as many empty ones that are spread over fewer than ten atoms. Our DFT code is version 0.2.0, and VASP is version 6.6.1, in our patched build r10. PET-MAD gives forces in two ways, as the gradient of its energy and by a quicker direct prediction, which needn't agree with it. This cell was quenched with the gradient, and the glasses in the method's own check against measurements with the direct forces. The optical permittivity is from r²SCAN in VASP.", "check_against_measurements": {"summary": "Barriers for holes were compared with 18 photoemission values from three groups, mostly of simple oxides on GaN. A change of insulator within one group's values was 0.63 eV off, against 1.03 eV for predicting no change, but among the metal oxides alone it was hardly better than predicting no change. Barriers for electrons failed the same check (1.6 eV off, no better than no change), and oxynitrides, the interface's own dipole and the other properties are unchecked.", "properties": {"barrier for holes": {"bar": "missed, with an error in a change of 0.63 eV, where 0.5 was allowed and predicting no change gives 1.03", "least_change_taken_as_resolved": "0.65 eV"}}, "failed": {"barrier for electrons": "an error in a change of 1.63 eV, against a bar of 0.50 and 1.60 for predicting no change"}}, "known_limit": "Against 12 measured cases on GaN and SiC, ten of this method's conduction edges were within about 0.8 eV, as often high as low. MgO's was about 3 eV too low, and that of an oxide of Al and Ti 1.5 eV too high. So a change in the barrier for electrons between insulators was no better than predicting none. Where our DFT code holds a lanthanide's 4f shell in the core, it uses pslibrary's PAW files with an added f projector. That projector was set by agreement with VASP, so a repeat in VASP isn't wholly independent.", "caveats": ["The learned potential treated Nd as La. DFT has Nd with its 4f shell in the core, so the edges leave out any 4f levels.", "By our own rule, a cell is partly crystallised if its cations' strongest Bragg peak is over half a perfect crystal's. Glassy ones have 0.15 to 0.4 of it, and some lie between.", "The hybrid's gaps of these glasses can miss those of real films by about 2 eV either way. Silica's is 9.9 eV against a measured 8.9 (Afanas'ev and Stesmans, 2000), and MgO's barriers on GaN are 2.3 eV for holes and 0.1 for electrons, against a measured 1.2 and 2.8 (Supardan and colleagues, 2019)."], "quench_ps": 13.8, "partly_crystallised": false, "density_g_cm3": 4.138, "optical_permittivity_zz": 4.28, "gap_ev": {"r2scan": 4.413, "hse06": 5.608, "dielectric_dependent_pbe0": 6.211, "dielectric_dependent_pbe0_with_vibrations": 5.883}, "cations": {"Nd": {"anions_around": 7.25, "median_bond_angstrom": 2.423}, "Sc": {"anions_around": 6.053, "median_bond_angstrom": 2.108}}, "largest_force_left_ev_angstrom": 0.048, "structure_from_learned_potential": {"lattice_angstrom": [[11.006, 0.0, 0.0], [0.0, 11.006, 0.0], [0.0, 0.0, 11.006]], "sites_fractional": [["Sc", 0.3758, 0.7723, 0.1556], ["O", 0.5666, 0.1862, 0.7348], ["Sc", 0.2252, 0.204, 0.5455], ["Sc", 0.2934, 0.4811, 0.0707], ["Nd", 0.926, 0.6618, 0.0527], ["Sc", 0.297, 0.9735, 0.3726], ["O", 0.0764, 0.3132, 0.5757], ["Sc", 0.0455, 0.6905, 0.5771], ["Sc", 0.507, 0.5832, 0.3681], ["O", 0.3017, 0.3401, 0.2159], ["Sc", 0.136, 0.9206, 0.1057], ["O", 0.0896, 0.0731, 0.6942], ["O", 0.493, 0.1942, 0.1821], ["O", 0.2709, 0.5891, 0.2553], ["O", 0.4573, 0.4292, 0.0142], ["O", 0.5227, 0.6525, 0.1947], ["O", 0.7403, 0.4766, 0.0783], ["Sc", 0.6837, 0.1353, 0.8664], ["O", 0.6419, 0.7179, 0.3836], ["O", 0.6112, 0.1942, 0.4101], ["Sc", 0.4306, 0.2712, 0.3508], ["Sc", 0.8132, 0.6008, 0.762], ["O", 0.5492, 0.8439, 0.0509], ["Nd", 0.5549, 0.6256, 0.9595], ["Sc", 0.2006, 0.1627, 0.8435], ["O", 0.6742, 0.4999, 0.8062], ["Sc", 0.7303, 0.8939, 0.9909], ["O", 0.9714, 0.8262, 0.6821], ["O", 0.9767, 0.0233, 0.1656], ["O", 0.147, 0.0702, 0.4449], ["O", 0.0782, 0.2946, 0.8057], ["O", 0.7359, 0.0731, 0.055], ["Sc", 0.6222, 0.8087, 0.2243], ["O", 0.7102, 0.9697, 0.3116], ["Sc", 0.3328, 0.794, 0.6612], ["O", 0.8917, 0.776, 0.4441], ["Sc", 0.5387, 0.5744, 0.66], ["Sc", 0.9522, 0.2096, 0.6829], ["Sc", 0.1913, 0.4347, 0.3284], ["O", 0.3162, 0.2157, 0.705], ["O", 0.02, 0.7802, 0.2105], ["O", 0.0901, 0.5568, 0.4344], ["Sc", 0.5929, 0.3671, 0.1254], ["Sc", 0.0517, 0.918, 0.8258], ["O", 0.0291, 0.316, 0.317], ["Sc", 0.4389, 0.952, 0.9136], ["O", 0.6251, 0.282, 0.9546], ["O", 0.8315, 0.4846, 0.3576], ["Sc", 0.782, 0.3826, 0.9201], ["O", 0.0737, 0.789, 0.9663], ["O", 0.3016, 0.8802, 0.021], ["O", 0.9075, 0.5564, 0.602], ["O", 0.8739, 0.9684, 0.8899], ["Sc", 0.0533, 0.1314, 0.2983], ["Sc", 0.9591, 0.4141, 0.4795], ["O", 0.3496, 0.6494, 0.0224], ["O", 0.2964, 0.3623, 0.4605], ["O", 0.4207, 0.9507, 0.7385], ["Sc", 0.7569, 0.0924, 0.4764], ["Sc", 0.022, 0.9637, 0.5448], ["Sc", 0.061, 0.3957, 0.9586], ["O", 0.2377, 0.8451, 0.2506], ["O", 0.376, 0.1328, 0.4575], ["O", 0.7678, 0.7308, 0.8926], ["Sc", 0.4679, 0.0746, 0.6229], ["Sc", 0.6558, 0.1181, 0.2194], ["O", 0.2154, 0.8568, 0.7846], ["O", 0.6248, 0.9631, 0.8577], ["O", 0.3744, 0.9119, 0.524], ["O", 0.6235, 0.9781, 0.5592], ["O", 0.8304, 0.278, 0.5195], ["Sc", 0.6947, 0.3587, 0.4095], ["O", 0.4446, 0.6763, 0.5263], ["Sc", 0.5317, 0.8431, 0.4702], ["Nd", 0.2237, 0.4492, 0.6984], ["O", 0.743, 0.2783, 0.2303], ["Sc", 0.7776, 0.6344, 0.4751], ["O", 0.4305, 0.4417, 0.7346], ["Sc", 0.1392, 0.7101, 0.3253], ["O", 0.7868, 0.8023, 0.1458], ["O", 0.9246, 0.2901, 0.0414], ["O", 0.8352, 0.2247, 0.8262], ["Sc", 0.9233, 0.1066, 0.0083], ["O", 0.3837, 0.1295, 0.9357], ["O", 0.6214, 0.501, 0.5041], ["Sc", 0.8926, 0.3903, 0.1966], ["O", 0.4661, 0.8835, 0.301], ["O", 0.9184, 0.505, 0.8824], ["O", 0.2237, 0.3012, 0.9911], ["O", 0.8617, 0.0513, 0.6223], ["Sc", 0.3188, 0.1913, 0.103], ["O", 0.2169, 0.0821, 0.2097], ["O", 0.4429, 0.696, 0.7847], ["Nd", 0.7571, 0.8847, 0.7051], ["O", 0.1004, 0.0514, 0.9559], ["O", 0.0368, 0.4926, 0.1292], ["Sc", 0.2307, 0.7119, 0.8961], ["O", 0.1365, 0.8188, 0.4797], ["O", 0.6972, 0.6918, 0.6387], ["O", 0.192, 0.6492, 0.6808], ["Sc", 0.466, 0.2964, 0.838], ["O", 0.9246, 0.0362, 0.3975], ["O", 0.1864, 0.5268, 0.9108], ["Sc", 0.8852, 0.8861, 0.2894], ["O", 0.5399, 0.4141, 0.3008]]}, "structure_after_r2scan": {"lattice_angstrom": [[10.972, 0.082, -0.033], [0.082, 10.923, -0.129], [-0.033, -0.129, 11.03]], "sites_fractional": [["Sc", 0.3792, 0.7813, 0.1523], ["O", 0.5668, 0.1906, 0.7352], ["Sc", 0.2272, 0.2073, 0.5409], ["Sc", 0.2931, 0.4829, 0.0728], ["Nd", 0.933, 0.6641, 0.047], ["Sc", 0.3038, 0.9794, 0.3658], ["O", 0.077, 0.3144, 0.5807], ["Sc", 0.0483, 0.6851, 0.5797], ["Sc", 0.5013, 0.5846, 0.3668], ["O", 0.3014, 0.3389, 0.2112], ["Sc", 0.137, 0.9209, 0.1056], ["O", 0.0893, 0.0687, 0.6968], ["O", 0.4929, 0.1932, 0.1793], ["O", 0.2726, 0.5849, 0.2589], ["O", 0.4581, 0.4333, 0.0137], ["O", 0.5211, 0.6495, 0.1917], ["O", 0.7399, 0.4794, 0.081], ["Sc", 0.6822, 0.1341, 0.8662], ["O", 0.6394, 0.7138, 0.3818], ["O", 0.6128, 0.1923, 0.4079], ["Sc", 0.4284, 0.2734, 0.3464], ["Sc", 0.8118, 0.5991, 0.7631], ["O", 0.5521, 0.8368, 0.0474], ["Nd", 0.5499, 0.625, 0.9604], ["Sc", 0.2027, 0.157, 0.8404], ["O", 0.6699, 0.5028, 0.809], ["Sc", 0.729, 0.8913, 0.9893], ["O", 0.9715, 0.8235, 0.6832], ["O", 0.9758, 0.0216, 0.1661], ["O", 0.1491, 0.0678, 0.4462], ["O", 0.0767, 0.2907, 0.8083], ["O", 0.7346, 0.0716, 0.0555], ["Sc", 0.6262, 0.8024, 0.2226], ["O", 0.7119, 0.9664, 0.3111], ["Sc", 0.3306, 0.8012, 0.6554], ["O", 0.8906, 0.7753, 0.4422], ["Sc", 0.5359, 0.5763, 0.6616], ["Sc", 0.951, 0.2085, 0.6848], ["Sc", 0.1862, 0.4329, 0.3242], ["O", 0.3136, 0.2227, 0.7035], ["O", 0.0232, 0.7774, 0.2092], ["O", 0.0874, 0.5561, 0.4329], ["Sc", 0.5936, 0.3698, 0.1264], ["Sc", 0.0519, 0.9168, 0.827], ["O", 0.0267, 0.3153, 0.3176], ["Sc", 0.4363, 0.943, 0.9032], ["O", 0.6253, 0.283, 0.9565], ["O", 0.8281, 0.4834, 0.3626], ["Sc", 0.7802, 0.3841, 0.9211], ["O", 0.0779, 0.7875, 0.9641], ["O", 0.3078, 0.899, 0.0307], ["O", 0.9081, 0.5553, 0.6035], ["O", 0.8716, 0.9689, 0.887], ["Sc", 0.0517, 0.1298, 0.3006], ["Sc", 0.9591, 0.4118, 0.4812], ["O", 0.3432, 0.6537, 0.022], ["O", 0.2915, 0.3617, 0.456], ["O", 0.4165, 0.9587, 0.729], ["Sc", 0.7582, 0.0887, 0.4771], ["Sc", 0.025, 0.9613, 0.5454], ["Sc", 0.0601, 0.3912, 0.9624], ["O", 0.2381, 0.8448, 0.2524], ["O", 0.3803, 0.1361, 0.4549], ["O", 0.7748, 0.7318, 0.8908], ["Sc", 0.4709, 0.0809, 0.6196], ["Sc", 0.6559, 0.1177, 0.2204], ["O", 0.2217, 0.8623, 0.7914], ["O", 0.6232, 0.9595, 0.854], ["O", 0.3748, 0.9147, 0.5172], ["O", 0.6268, 0.9779, 0.5609], ["O", 0.8314, 0.2761, 0.5212], ["Sc", 0.6938, 0.3577, 0.4123], ["O", 0.4445, 0.6812, 0.5292], ["Sc", 0.5343, 0.8452, 0.4694], ["Nd", 0.2179, 0.441, 0.7092], ["O", 0.7419, 0.2797, 0.2306], ["Sc", 0.7772, 0.6356, 0.4767], ["O", 0.4257, 0.4486, 0.7406], ["Sc", 0.1417, 0.709, 0.3268], ["O", 0.7897, 0.7978, 0.142], ["O", 0.9224, 0.2906, 0.0428], ["O", 0.8331, 0.2241, 0.8272], ["Sc", 0.9211, 0.106, 0.0099], ["O", 0.386, 0.128, 0.929], ["O", 0.6171, 0.501, 0.5079], ["Sc", 0.8883, 0.3954, 0.1976], ["O", 0.4708, 0.8875, 0.2972], ["O", 0.9179, 0.5032, 0.884], ["O", 0.2277, 0.3004, 0.988], ["O", 0.8622, 0.0489, 0.623], ["Sc", 0.3193, 0.1845, 0.099], ["O", 0.2158, 0.0844, 0.2122], ["O", 0.4399, 0.7091, 0.7922], ["Nd", 0.7613, 0.8854, 0.7062], ["O", 0.0991, 0.053, 0.9577], ["O", 0.0363, 0.4932, 0.1323], ["Sc", 0.2332, 0.703, 0.883], ["O", 0.139, 0.8127, 0.4876], ["O", 0.6971, 0.6945, 0.6403], ["O", 0.1946, 0.6466, 0.6876], ["Sc", 0.4639, 0.3003, 0.8418], ["O", 0.9267, 0.0334, 0.399], ["O", 0.183, 0.5225, 0.9103], ["Sc", 0.8865, 0.8836, 0.2877], ["O", 0.5383, 0.4146, 0.3023]]}, "run_times": ["r²SCAN and HSE06 on the channel's crystal in our DFT code (4 atoms): 11 s on 16 vCPUs (Intel Xeon).", "melt and quench of the insulator on the channel with PET-MAD, 10 runs (287 atoms): 854 to 2,397 s each on 16 vCPUs (AMD EPYC, Intel Xeon).", "r²SCAN relaxation of the stack in our DFT code, 10 runs (377 atoms): 434 to 1,549 s each on 16 vCPUs (Intel Xeon).", "melt, quench and vibrations of the glass with PET-MAD, on its energy's gradient, 6 runs (105 atoms): 2,970 to 3,325 s each on 4 vCPUs (AMD EPYC).", "r²SCAN relaxation of the glass in our DFT code, 6 runs (105 atoms): 116 to 597 s each on 16 vCPUs (AMD EPYC).", "levels of the glass in our DFT code, once with HSE06 and twice with dielectric-dependent PBE0, 6 runs (105 atoms): 221 to 274 s each on 16 vCPUs (AMD EPYC)."]}